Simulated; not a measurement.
{"molecule": "SiMe(NMe2)2", "what": "The cross section and rate for the ionisation of bis(dimethylamido)(methyl)silicon by electrons, with its polarisability, in the gas", "formula": "C5H15N2Si", "ligands": {"Me": "methyl", "NMe2": "dimethylamido"}, "about": "Each species is calculated as one molecule in vacuum, in its lowest form found. Molecules are chosen to fill series, and some have never been made.", "series": ["The ions of MMe(NMe2)2, in the gas", "The ions of Si(NMe2)2X, in the gas", "The ions of SiMeX2, in the gas", "The ions of SiMeₙ(NMe2)2, in the gas", "The ions of SiMe₃₋ₙ(NMe2)ₙ, in the gas", "The ions of SiMe(NMe2)ₙ, in the gas"], "method": {"structure": "The lowest form found of the neutral, a doublet, from starts that the learned potential OrbMol-v2 proposed. It was relaxed in ωB97X-D3(BJ), in PySCF.", "cross_section": "The binary-encounter-Bethe (BEB) model of Kim and Rudd (Phys. Rev. A 50, 3954), a formula with no fitted constant, on the binding and kinetic energies of Hartree–Fock orbitals from PySCF 2.15.1. Those are in def2-TZVP. The level with the largest share (96%) of the orbital that ωB97X-D3(BJ)'s ion lacks is moved to ωB97M-V's vertical ionisation energy, as is any that lies above that, and the others keep Hartree–Fock's energies, which are often too deep. The rates depend strongly on those levels, so they're rougher than the peak. It's the total over all the ions that a collision gives, but leaves out excitation followed by autoionisation. Orbitals of like energies are listed together. Atoms beyond Ne have that basis uncontracted, and SBKJC core potentials, after Huo and Kim (Chem. Phys. Lett. 319, 576). Ionisation from those cores is left out.", "on_G₀W₀'s_levels": "The same sum, on ωB97X-D3(BJ)'s orbitals in that basis, with their binding energies from PySCF's G₀W₀ (density-fitted, by analytic continuation), and with no level moved. Each estimates a band of the photoelectron spectrum, without spin–orbit coupling, though beyond about 20 eV a real band often breaks up into satellites. Levels that DFT puts deeper than 40 eV only keep DFT's energies, and are marked so. A level's make-up is Löwdin's, in the free atoms' orbitals. Each spin has levels of its own, which only roughly stand for the ion's multiplets.", "dipole_and_polarisability": "ωB97M-V without its VV10 term, in PySCF, with all electrons in x2c-TZVPPall and diffuse functions. The polarisability is the electronic part alone, from the dipole in small static fields."}, "checks_against_measurements": ["On 13 measured peak cross sections of main-group molecules (etchants, CO2 and halides of Si, Ga, Ge and Sn), BEB on Hartree–Fock's levels is off by a mean of 1.54 Å² (20.6%), and it misses the limits that were set beforehand (20% in values, 50% in their differences, and 85% of those with the right sign). Its mean signed error is -9.8%, and its largest is 3.71 Å². Its differences between related molecules are 38% off, and 10 of the 11 that are clearly not zero have the right sign. On those 13, BEB on G₀W₀'s levels is off by 22.7%, and misses the limits too. On 7 more (alcohols, oxides of nitrogen and C2H2), which are too few to judge, the two are off by 12.5% and 20.6%, or 16.1% and 19.5% with a rough value for SiMe4.", "The rates, and the cross sections away from the peak, aren't checked.", "On 240 measured photoelectron bands up to 20 eV, of 50 small closed-shell molecules with no metal (matched in order), G₀W₀ is off by a mean of 0.24 eV (1.6%) and at most 1.0 eV, which passes the limit of 3% that was set beforehand. On 58 measured first bands of closed shells, many with heavy atoms, G₀W₀ is off by a mean of 0.15 eV (1.3%) and at most 0.5 eV, which passes the limit of 3% that was set beforehand. Radicals' aren't checked.", "On 16 measured polarisabilities (of hydrides, halides, three metallocenes and OsO4), ωB97M-V is off by a mean of 0.31 Å³ (3.6%), which passes the limit of 6% that was set beforehand, as do its trends. It had no case like this one, so this counts as unchecked."], "vertical_ionisation_energy_eV": {"ωB97M-V": 6.3, "PBE0-D3(BJ)": 6.38, "r²SCAN-D4": 6.31, "B2GP-PLYP-D3(BJ)": 6.3, "CCSD(T)": 6.33}, "Hartree–Fock_orbitals_[binding_eV,kinetic_eV,electrons]": [[7.6, 28.4, 1, "moved to the ionisation energy"], [9.3, 41.1, 1], [9.6, 39.9, 2], [10.6, 33.4, 1], [12.2, 31.1, 1], [12.6, 32.4, 1], [13.1, 37.6, 2], [13.8, 33.2, 4], [14.5, 27.4, 6], [14.9, 25.5, 3], [15.2, 24.7, 1], [16.1, 33.2, 3], [16.4, 32.8, 1], [16.7, 27.3, 3], [17.1, 27.3, 2], [17.4, 28.5, 1], [18.6, 29.7, 2], [22.6, 38.9, 2], [23.3, 35.6, 2], [25.3, 32.5, 2], [25.8, 36.1, 4], [32.2, 46.5, 3], [32.7, 45.3, 1], [305.7, 436.0, 10], [422.5, 601.8, 4]], "BEB_cross_section_Å²": {"8 eV": 0.371, "10 eV": 0.867, "12 eV": 1.66, "15 eV": 3.28, "20 eV": 7.83, "30 eV": 14.7, "50 eV": 20.5, "70 eV": 21.6, "100 eV": 21.0, "200 eV": 16.6, "500 eV": 9.66, "1000 eV": 5.83}, "its_peak": {"eV": 74, "Å²": 21.7}, "BEB_rate_coefficient_for_Maxwellian_electrons_m³_per_s": {"kT = 2 eV": {"value": 1.2e-15, "with_the_methods'_highest_and_lowest_ionisation_energies": [1.1e-15, 1.2e-15]}, "kT = 3 eV": {"value": 6.1e-15, "with_the_methods'_highest_and_lowest_ionisation_energies": [6e-15, 6.1e-15]}, "kT = 5 eV": {"value": 3.2e-14, "with_the_methods'_highest_and_lowest_ionisation_energies": [3.1e-14, 3.2e-14]}, "kT = 10 eV": {"value": 1.5e-13, "with_the_methods'_highest_and_lowest_ionisation_energies": [1.5e-13, 1.5e-13]}}, "on_G₀W₀'s_levels": {"G₀W₀_levels_[binding_eV,kinetic_eV,electrons,make-up]": [[6.8, 28.9, 1, "40% Si 3p, 24% N 2p"], [8.3, 42.3, 1, "72% N 2p"], [8.5, 42.3, 1, "71% N 2p"], [8.8, 38.0, 1, "61% N 2p"], [9.5, 34.4, 1, "48% N 2p, 22% Si 3p"], [11.4, 32.3, 1, "52% C 2p"], [11.7, 33.1, 1, "50% C 2p"], [12.2, 38.8, 2, "38% N 2p, 30% C 2p"], [13.0, 33.5, 4, "54% C 2p, 34% H 1s"], [13.7, 28.1, 6, "58% C 2p, 36% H 1s"], [14.0, 25.7, 4, "57% C 2p, 33% H 1s"], [15.0, 33.5, 3, "50% C 2p, 25% N 2p"], [15.2, 32.7, 1, "49% C 2p, 26% N 2p"], [15.5, 28.1, 4, "49% C 2p, 22% H 1s"], [16.0, 28.6, 2, "44% C 2p, 26% N 2p"], [17.0, 30.5, 2, "34% C 2p, 30% N 2p"], [20.1, 40.2, 2, "31% H 1s, 24% C 2s"], [20.7, 36.3, 2, "28% H 1s, 26% C 2s"], [22.3, 32.9, 2, "49% C 2s, 34% H 1s"], [22.8, 37.3, 4, "47% C 2s, 31% H 1s"], [27.4, 47.2, 3, "45% N 2s, 24% C 2s"], [27.8, 45.8, 1, "45% N 2s, 23% C 2s"], [279.8, 435.5, 10, "99% C 1s", "DFT's"], [391.6, 601.4, 4, "100% N 1s", "DFT's"]], "BEB_cross_section_Å²": {"8 eV": 0.228, "10 eV": 0.979, "12 eV": 1.95, "15 eV": 4.23, "20 eV": 9.64, "30 eV": 17.3, "50 eV": 23.4, "70 eV": 24.4, "100 eV": 23.5, "200 eV": 18.3, "500 eV": 10.6, "1000 eV": 6.39}, "its_peak": {"eV": 70, "Å²": 24.4}, "BEB_rate_coefficient_for_Maxwellian_electrons_m³_per_s": {"kT = 2 eV": 1.2e-15, "kT = 3 eV": 7.1e-15, "kT = 5 eV": 3.8e-14, "kT = 10 eV": 1.8e-13}, "agreement": "Its first level, at 6.75 eV, is 7% above ωB97M-V's vertical ionisation energy. Its peak is 13% above that on Hartree–Fock's levels, and its rate at kT = 3 eV is 16% above theirs."}, "in_ωB97M-V": {"dipole_moment_D": 0.94, "mean_polarisability_Å³": 17.4}, "atoms_in_ωB97X-D3(BJ)_Å": "Si 0.000 0.000 0.000; C -0.557 1.085 -1.441; H -1.656 1.046 -1.508; H -0.263 2.137 -1.277; H -0.151 0.751 -2.408; C -1.987 -0.265 1.937; N -0.773 0.391 1.496; C -0.361 1.490 2.349; H -2.244 -1.089 1.253; H -2.845 0.435 1.969; H -1.870 -0.693 2.951; H -0.149 1.145 3.380; H 0.553 1.956 1.952; H -1.145 2.269 2.414; C 2.373 -0.305 1.393; N 1.695 0.257 0.238; C 2.610 0.681 -0.802; H 3.023 0.449 1.874; H 1.637 -0.646 2.136; H 3.008 -1.169 1.116; H 3.305 1.452 -0.419; H 2.065 1.116 -1.651; H 3.224 -0.158 -1.183", "run_times": ["ωB97X-D3(BJ) relaxations of a neutral species, with its vibrations, and its single points in four functionals and with spin–orbit coupling, and its ions at that structure, its Hartree–Fock orbitals and its dipole in small fields, in PySCF (23 atoms): 1,664 s on 8 vCPUs (AMD EPYC).", "ωB97X-D3(BJ) single points of a neutral and its cation, with the neutral's Hartree–Fock orbitals and G0W0 levels, in PySCF (23 atoms): 265 s on 8 vCPUs (Intel Xeon)."]}